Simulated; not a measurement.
{"formula": "C4H14MoN2S4", "space_group": "P-1", "property": "relaxed structure and formation energy", "method": {"name": "r²SCAN+rVV10", "program": "dft", "known_error": "On molecular and organic crystals with hydrogen in our tests, none with a Hubbard U, it put 14 formation energies 0.1 eV per atom below their measured enthalpies, and made volumes 5% too small, on average. Its competing phases and elements may have used any of our builds. Put on one zero, their energies agreed within 0.13 meV per atom in nine of ten, but about one magnetic run in fifty ended in another state."}, "notes": ["The hull is built from a list of measured and predicted phases of these elements, in the same method. Most of those were relaxed by a learned potential and then loosely by DFT, which in a few left the potential's cell as it was.", "In our tests the cohesive energies of 22 transition metals missed by 0.4 eV per atom on average, and a compound carries its elements' errors in proportion.", "The formation energy leaves out zero-point energy, which matters with so much hydrogen, and in our tests those of compounds rich in N–H bonds lay 0.06 to 0.19 eV per atom below their measured enthalpies.", "The cohesive energy is relative to free atoms, and not to free molecules.", "An organic compound can lie far above the hull and still keep, since its bonds change only over high barriers.", "The groups are judged by their atoms' distances, and leave out bonds to metals.", "A label such as N1 counts that element's sites, in the structure's order.", "Our list of phases has no other structure of this formula, so none was compared.", "In a crystal of molecules, the gap in r²SCAN+rVV10 was typically 35 to 45% narrower than by G₀W₀ in our tests."], "values": {"formation_energy_eV_per_atom": -0.306, "energy_above_hull_meV_per_atom": 60, "cohesive_energy_eV_per_atom": 3.96, "band_gap_eV": 2.23, "gap_is_direct": false, "least_direct_gap_eV": 2.26, "density_g_per_cm3": 1.8, "volume_Å3_per_atom": 11.62, "magnetic_order": "none", "covalent_groups_of_non_metals_per_formula_unit": {"C4H14N2": 1}, "dimensions_of_bonding": 0, "is_polar": false, "nearest_neighbours_Å": {"N–H": 1.03, "H–C": 1.09, "Mo–S": 2.18}, "neighbours": {"N1 and N2": "3 H at 1.03 to 1.04 Å and 1 C at 1.49 Å", "H1 and H9": "1 N at 1.04 Å, facing 1 S at 2.21 to 2.22 Å (N–H···S 162 to 170°)", "H2, H6, H7 and H10": "1 N at 1.03 to 1.04 Å, facing 1 S at 2.26 to 2.46 Å (N–H···S 146 to 166°)", "H3, H4, H5, H8, H11, H12, H13 and H14": "1 C at 1.09 to 1.10 Å", "Mo": "4 S (2 at 2.18, 1 at 2.20 and 1 at 2.21 Å) [MoS₄ tetrahedron]", "C1 and C2": "2 H at 1.09 Å (109° apart), 1 N at 1.49 Å and 1 C at 1.51 Å (N–C–C 111°)", "C3 and C4": "2 H at 1.09 to 1.10 Å (107 to 108° apart) and 2 C at 1.51 to 1.52 Å (C–C–C 111 to 113°)", "S1, S2, S3 and S4": "1 Mo at 2.18 to 2.21 Å"}, "lowest_mixture_of_other_formulas": [{"formula": "(NH4)2S", "space_group": "Fm-3m", "share_of_atoms": 0.33, "formation_energy_eV_per_atom": -0.377, "structure_is_from": "OQMD"}, {"formula": "CH4", "space_group": "I-43m", "share_of_atoms": 0.3, "formation_energy_eV_per_atom": -0.258, "structure_is_from": "the Materials Project"}, {"formula": "(NH4)2S5", "space_group": "P2_1/c", "share_of_atoms": 0.15, "formation_energy_eV_per_atom": -0.3, "structure_is_from": "the Materials Project"}, {"formula": "MoS2", "space_group": "P6_3/mmc", "share_of_atoms": 0.12, "formation_energy_eV_per_atom": -0.991, "structure_is_from": "the Materials Project"}, {"formula": "C", "share_of_atoms": 0.1}], "energy_above_that_mixture_meV_per_atom": 60}, "measured": ["Measured at an unlisted temperature: a = 7.145 Å, b = 8.216 Å, c = 10.503 Å, α = 79.56°, β = 81.56° and γ = 83.70° (Srinivasan et al., Acta Crystallographica E, 2005; COD 2207315). The relaxed volume is 2.8% smaller. In the measured cell, the relaxed fractional coordinates put every atom but H within 0.13 Å of its measured place, and every H within 0.33 Å. A measured place of H is often rough, above all where it was found with X-rays, which hardly see H and put it too near the atom that it is bonded to.", "Measured: volume 11.95 Å³/atom (293 K, diffraction)."], "structure": {"cell": {"a": 7.127, "b": 8.16, "c": 10.324, "alpha": 78.94, "beta": 81.97, "gamma": 83.27}, "sites": [["N", "2i", 0.221, 0.2186, 0.073], ["N", "2i", 0.2335, 0.758, 0.4495], ["H", "2i", 0.0932, 0.1983, 0.1329], ["H", "2i", 0.0959, 0.8098, 0.4387], ["H", "2i", 0.1674, 0.5114, 0.5226], ["H", "2i", 0.1719, 0.4772, 0.0723], ["H", "2i", 0.1961, 0.5706, 0.3469], ["H", "2i", 0.1968, 0.2161, 0.9774], ["H", "2i", 0.2585, 0.7743, 0.5423], ["H", "2i", 0.3201, 0.3631, 0.1899], ["H", "2i", 0.3199, 0.1189, 0.1003], ["H", "2i", 0.3246, 0.825, 0.3769], ["H", "2i", 0.4251, 0.6846, 0.9963], ["H", "2i", 0.4524, 0.4158, 0.6451], ["H", "2i", 0.4282, 0.4345, 0.8883], ["H", "2i", 0.469, 0.3826, 0.4068], ["Mo", "2i", 0.2231, 0.032, 0.7315], ["C", "2i", 0.2546, 0.5776, 0.4377], ["C", "2i", 0.289, 0.3789, 0.0873], ["C", "2i", 0.461, 0.5066, 0.4339], ["C", "2i", 0.4638, 0.4198, 0.99], ["S", "2i", 0.025, 0.8451, 0.1652], ["S", "2i", 0.1998, 0.7593, 0.767], ["S", "2i", 0.2356, 0.129, 0.5187], ["S", "2i", 0.4789, 0.0833, 0.808]], "relaxed_in": "r²SCAN+rVV10", "before_relaxation": {"source": "a measured one from the Crystallography Open Database", "space_group": "P-1", "cell": {"a": 7.145, "b": 8.216, "c": 10.503, "alpha": 79.56, "beta": 81.56, "gamma": 83.7}, "sites": [["N", "2i", 0.2323, 0.2126, 0.0688], ["N", "2i", 0.2447, 0.7619, 0.4453], ["H", "2i", 0.1165, 0.1999, 0.1119], ["H", "2i", 0.1265, 0.8045, 0.4362], ["H", "2i", 0.1823, 0.523, 0.502], ["H", "2i", 0.1884, 0.4612, 0.0481], ["H", "2i", 0.2221, 0.5734, 0.3498], ["H", "2i", 0.2323, 0.2034, 0.9857], ["H", "2i", 0.2709, 0.771, 0.5238], ["H", "2i", 0.2992, 0.3831, 0.1659], ["H", "2i", 0.3146, 0.1346, 0.1046], ["H", "2i", 0.3253, 0.8168, 0.384], ["H", "2i", 0.4314, 0.6689, 0.9814], ["H", "2i", 0.4499, 0.4229, 0.6297], ["H", "2i", 0.4571, 0.4172, 0.903], ["H", "2i", 0.4776, 0.3993, 0.4092], ["Mo", "2i", 0.2153, 0.0326, 0.7312], ["C", "2i", 0.2638, 0.5839, 0.4315], ["C", "2i", 0.2878, 0.3778, 0.0758], ["C", "2i", 0.4671, 0.5083, 0.4342], ["C", "2i", 0.4702, 0.4172, 0.9936], ["S", "2i", 0.0293, 0.844, 0.1647], ["S", "2i", 0.1844, 0.7643, 0.7622], ["S", "2i", 0.2324, 0.1307, 0.5233], ["S", "2i", 0.4697, 0.0768, 0.8064]]}}, "notes_on_the_results": {"notes": ["DFT reaches this structure both by itself and after a learned potential has taken the relaxation's first steps. No distortion of lower symmetry was looked for, except any that an order of spins or orbitals brings, so the crystal may be unstable against one.", "The strongest bonds, judged by their lengths, form separate C₄H₁₄N₂ and MoS₄ groups, and the shortest contact between those is H–S at 2.21 Å. Between atoms other than H it is N–S at 3.22 Å.", "The formation energy is relative to N₂ molecules, H₂ molecules, bcc Mo, graphite and orthorhombic S₈.", "The relaxed crystal is itself among the listed phases, and the Materials Project or the COD lists a sample in its space group.", "No moments survive from a start with parallel spins.", "The band gap is indirect, from the zone-boundary point k = (0, 0.5, 0) to the zone-boundary point k = (0.5, 0.5, 0.5). The least direct gap lies at the zone-boundary point k = (0.5, 0.5, 0.5). Here k is in the reciprocal axes of the conventional cell."]}, "run_times": {"relaxation_and_ground_state": ["The learned potential PET-MAD, first guess at the structure, which DFT may not use (50 atoms): 26 s on 4 vCPUs (Intel Xeon).", "r²SCAN+rVV10 single point, 2 runs (50 atoms, 18 k-points, spin-polarised): 13 to 14 s each on 16 vCPUs (AMD EPYC).", "r²SCAN+rVV10 relaxation, 3 runs (50 atoms): from 17 s (12 k-points, 7 steps) to 24 s (72 k-points, 2 steps) on 16 vCPUs (AMD EPYC), summing to 64 s.", "r²SCAN+rVV10 single point with band energies, 3 runs (50 atoms, 18 k-points): from 11 s (bands at 30 k-points) to 25 s (bands at 94 k-points) on 16 vCPUs (AMD EPYC), summing to 50 s.", "Together these used 39 vCPU-minutes."]}}